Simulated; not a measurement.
{"series": "the vacancy at site 220 in a stack of HfO₂/SiO₂ on Si(001), and in stacks of the same bonding, by the high-κ layer's share of Zr", "what_changes": "the high-κ layer's share of Zr", "about": "These values are gathered from the members' own records, and the series may have further members that aren't given here. A pair of members is compared in the methods that have both. The methods disagree on it if two put it in opposite orders, each by more than any stated margin, and it's otherwise too close to tell if one is within that margin. Signs are counted likewise. A percentage is null where the mean size is within the margin. Agreement between methods doesn't show that they're right.", "quantities": [{"quantity": "the level +2/+1, in eV over the valence edge that each member names", "methods_and_checks": ["Plane-wave PAW DFT, with waves that fade out about a cutoff of 510 eV and end at 561, the one k-point (¼, ¼, ¼) and 0.01 eV of Gaussian smearing. The meta-GGA r²SCAN and the screened hybrid HSE06 each relaxed all the atoms, at a fixed lattice. Each cell is a periodic stack of 200 to 350 atoms or so, and a charge's images are corrected for in a model of layered dielectrics. Each charge has the lowest form that a search found near that site with the charge kept at the defect. Where a level lies outside the stack's gap, one of its charges is only metastable, and may lie several eV over a form that gives its carrier to the bands. A layer's band edges are calculated apart, in the same functional on a k-mesh, and lined up by the potential at its inner atoms. They are the bulk material's, and lack a thin layer's confinement, though a monolayer's are those of the lone sheet. A crystal's have r²SCAN's shift from spin–orbit coupling, which nothing else has, and a glass's lie in the tails of its bands. Against 10 measured levels of dangling bonds at Si and SiC under SiO₂, HSE06 was 0.58 eV off on average (28% of the gap). That failed our check, as it did no better between like cases than predicting no change. On Si its +1/0 levels were on average 0.31 eV too low (28%), and its 0/−1 levels 0.13 eV too high (12%). On SiC those of a C adatom over a second-layer C, which may not be the measured centre, were 2.01 eV too high (62%). Against 46 measured levels of main-group defects in bulk crystals, placed in the middle of such stacks' channels, HSE06 gave a value for 43, and was 0.13 eV off on average (7% of the gap). That missed our marks, but beat predicting no change between like cases. Against 24 measured levels of transition metals placed likewise, HSE06 was 0.18 eV off on average (13% of the gap). That passed our check. Against 9 measured levels in insulators, which are less surely assigned, HSE06 gave a value for 7, and was 0.54 eV off on average (8% of the insulator's calculated gap), mostly too low. That missed our marks, but beat predicting no change between like cases. Against 36 measured valence offsets at insulators, HSE06 was 0.73 eV off on average (36% of their size), mostly too low. That missed our marks, but beat predicting no change between like cases. HSE06's isotropic hyperfine couplings were a median of 22% from 9 measured ones. That missed our marks, but beat predicting no change between like cases. No vacancy was annealed. An ionic glass can close up around an ionised one, so charge +2 may reach lower forms, which would raise its levels. In two bulk cells of amorphous IGZO, anneals gained 0.5 to 0.9 eV, though much of that may have been the glass's own ageing."], "members": [{"member": "0%: a vacancy of O, 2.2 Å into the amorphous SiO₂ from interface 1, the upper (001) face of Si under SiO₂ (at O220, which was bonded to two Si), from the valence edge of Si", "note": "In HSE06 these two charges are never the lowest together. A cell of twice the area moves HSE06's energy of charge +2 by -0.17 eV and +1 by +0.17 eV, so the values aren't converged to better than that. In a cell of twice the area, charge +2 relaxed to other bonds, which is part of its change there.", "HSE06": -0.88, "HISS": -0.68, "TASK": -1.39, "r²SCAN": -1.2}, {"member": "48%: a vacancy of O, 2.2 Å into the amorphous SiO₂ from interface 1, the upper (001) face of Si under SiO₂ (at O220, which was bonded to two Si), from the valence edge of Si", "note": "A cell of twice the area moves HSE06's energy of charge +2 by -0.19 eV and +1 by +0.20 eV, so the values aren't converged to better than that. In a cell of twice the area, charge +2 relaxed to other bonds, which is part of its change there.", "HSE06": -0.96, "HISS": -0.75, "TASK": -1.61, "r²SCAN": -1.25}, {"member": "100%: a vacancy of O, 2.2 Å into the amorphous SiO₂ from interface 1, the upper (001) face of Si under SiO₂ (at O220, which was bonded to two Si), from the valence edge of Si", "note": "In HSE06 these two charges are never the lowest together. A cell of twice the area moves HSE06's energy of charge +2 by -0.17 eV and +1 by +0.16 eV, so the values aren't converged to better than that. In a cell of twice the area, charge +2 relaxed to other bonds, which is part of its change there.", "HSE06": -0.83, "HISS": -0.62, "TASK": -1.34, "r²SCAN": -1.13}], "agreement": {"margin": 0.05, "HISS against HSE06": {"on_each_member's_sign": {"agree": 3, "disagree": 0}, "on_each_pair's_order": {"agree": 2, "disagree": 0, "too_close_to_tell": 1}, "mean_difference": 0.207, "mean_absolute_difference_as_percent_of_the_mean_size": 23.2, "mean_absolute_difference_in_changes_between_members_as_percent_of_their_mean_size": 7.7}, "TASK against HSE06": {"on_each_member's_sign": {"agree": 3, "disagree": 0}, "on_each_pair's_order": {"agree": 2, "disagree": 0, "too_close_to_tell": 1}, "mean_difference": -0.557, "mean_absolute_difference_as_percent_of_the_mean_size": 62.5, "mean_absolute_difference_in_changes_between_members_as_percent_of_their_mean_size": 107.7}, "r²SCAN against HSE06": {"on_each_member's_sign": {"agree": 3, "disagree": 0}, "on_each_pair's_order": {"agree": 1, "disagree": 0, "too_close_to_tell": 2}, "mean_difference": -0.303, "mean_absolute_difference_as_percent_of_the_mean_size": 34.1, "mean_absolute_difference_in_changes_between_members_as_percent_of_their_mean_size": 23.1}}}, {"quantity": "the level +2/0, in eV over the valence edge that each member names", "methods_and_checks": ["Plane-wave PAW DFT, with waves that fade out about a cutoff of 510 eV and end at 561, the one k-point (¼, ¼, ¼) and 0.01 eV of Gaussian smearing. The meta-GGA r²SCAN and the screened hybrid HSE06 each relaxed all the atoms, at a fixed lattice. Each cell is a periodic stack of 200 to 350 atoms or so, and a charge's images are corrected for in a model of layered dielectrics. Each charge has the lowest form that a search found near that site with the charge kept at the defect. Where a level lies outside the stack's gap, one of its charges is only metastable, and may lie several eV over a form that gives its carrier to the bands. A layer's band edges are calculated apart, in the same functional on a k-mesh, and lined up by the potential at its inner atoms. They are the bulk material's, and lack a thin layer's confinement, though a monolayer's are those of the lone sheet. A crystal's have r²SCAN's shift from spin–orbit coupling, which nothing else has, and a glass's lie in the tails of its bands. Against 10 measured levels of dangling bonds at Si and SiC under SiO₂, HSE06 was 0.58 eV off on average (28% of the gap). That failed our check, as it did no better between like cases than predicting no change. On Si its +1/0 levels were on average 0.31 eV too low (28%), and its 0/−1 levels 0.13 eV too high (12%). On SiC those of a C adatom over a second-layer C, which may not be the measured centre, were 2.01 eV too high (62%). Against 46 measured levels of main-group defects in bulk crystals, placed in the middle of such stacks' channels, HSE06 gave a value for 43, and was 0.13 eV off on average (7% of the gap). That missed our marks, but beat predicting no change between like cases. Against 24 measured levels of transition metals placed likewise, HSE06 was 0.18 eV off on average (13% of the gap). That passed our check. Against 9 measured levels in insulators, which are less surely assigned, HSE06 gave a value for 7, and was 0.54 eV off on average (8% of the insulator's calculated gap), mostly too low. That missed our marks, but beat predicting no change between like cases. Against 36 measured valence offsets at insulators, HSE06 was 0.73 eV off on average (36% of their size), mostly too low. That missed our marks, but beat predicting no change between like cases. HSE06's isotropic hyperfine couplings were a median of 22% from 9 measured ones. That missed our marks, but beat predicting no change between like cases. No vacancy was annealed. An ionic glass can close up around an ionised one, so charge +2 may reach lower forms, which would raise its levels. In two bulk cells of amorphous IGZO, anneals gained 0.5 to 0.9 eV, though much of that may have been the glass's own ageing."], "members": [{"member": "0%: a vacancy of O, 2.2 Å into the amorphous SiO₂ from interface 1, the upper (001) face of Si under SiO₂ (at O220, which was bonded to two Si), from the valence edge of Si", "note": "A cell of twice the area moves HSE06's energy of charge +2 by -0.17 eV and +1 by +0.17 eV, so the values aren't converged to better than that. In a cell of twice the area, charge +2 relaxed to other bonds, which is part of its change there.", "HSE06": -0.92, "HISS": -0.78, "TASK": -1.07, "r²SCAN": -1.15}, {"member": "100%: a vacancy of O, 2.2 Å into the amorphous SiO₂ from interface 1, the upper (001) face of Si under SiO₂ (at O220, which was bonded to two Si), from the valence edge of Si", "note": "A cell of twice the area moves HSE06's energy of charge +2 by -0.17 eV and +1 by +0.16 eV, so the values aren't converged to better than that. In a cell of twice the area, charge +2 relaxed to other bonds, which is part of its change there.", "HSE06": -0.89, "HISS": -0.75, "TASK": -1.01, "r²SCAN": -1.12}], "agreement": {"margin": 0.05, "HISS against HSE06": {"on_each_member's_sign": {"agree": 2, "disagree": 0}, "on_each_pair's_order": {"agree": 0, "disagree": 0, "too_close_to_tell": 1}, "mean_difference": 0.14, "mean_absolute_difference_as_percent_of_the_mean_size": 15.5, "mean_absolute_difference_in_changes_between_members_as_percent_of_their_mean_size": null}, "TASK against HSE06": {"on_each_member's_sign": {"agree": 2, "disagree": 0}, "on_each_pair's_order": {"agree": 0, "disagree": 0, "too_close_to_tell": 1}, "mean_difference": -0.135, "mean_absolute_difference_as_percent_of_the_mean_size": 14.9, "mean_absolute_difference_in_changes_between_members_as_percent_of_their_mean_size": null}, "r²SCAN against HSE06": {"on_each_member's_sign": {"agree": 2, "disagree": 0}, "on_each_pair's_order": {"agree": 0, "disagree": 0, "too_close_to_tell": 1}, "mean_difference": -0.23, "mean_absolute_difference_as_percent_of_the_mean_size": 25.4, "mean_absolute_difference_in_changes_between_members_as_percent_of_their_mean_size": null}}}, {"quantity": "the level +1/0, in eV over the valence edge that each member names", "methods_and_checks": ["Plane-wave PAW DFT, with waves that fade out about a cutoff of 510 eV and end at 561, the one k-point (¼, ¼, ¼) and 0.01 eV of Gaussian smearing. The meta-GGA r²SCAN and the screened hybrid HSE06 each relaxed all the atoms, at a fixed lattice. Each cell is a periodic stack of 200 to 350 atoms or so, and a charge's images are corrected for in a model of layered dielectrics. Each charge has the lowest form that a search found near that site with the charge kept at the defect. Where a level lies outside the stack's gap, one of its charges is only metastable, and may lie several eV over a form that gives its carrier to the bands. A layer's band edges are calculated apart, in the same functional on a k-mesh, and lined up by the potential at its inner atoms. They are the bulk material's, and lack a thin layer's confinement, though a monolayer's are those of the lone sheet. A crystal's have r²SCAN's shift from spin–orbit coupling, which nothing else has, and a glass's lie in the tails of its bands. Against 10 measured levels of dangling bonds at Si and SiC under SiO₂, HSE06 was 0.58 eV off on average (28% of the gap). That failed our check, as it did no better between like cases than predicting no change. On Si its +1/0 levels were on average 0.31 eV too low (28%), and its 0/−1 levels 0.13 eV too high (12%). On SiC those of a C adatom over a second-layer C, which may not be the measured centre, were 2.01 eV too high (62%). Against 46 measured levels of main-group defects in bulk crystals, placed in the middle of such stacks' channels, HSE06 gave a value for 43, and was 0.13 eV off on average (7% of the gap). That missed our marks, but beat predicting no change between like cases. Against 24 measured levels of transition metals placed likewise, HSE06 was 0.18 eV off on average (13% of the gap). That passed our check. Against 9 measured levels in insulators, which are less surely assigned, HSE06 gave a value for 7, and was 0.54 eV off on average (8% of the insulator's calculated gap), mostly too low. That missed our marks, but beat predicting no change between like cases. Against 36 measured valence offsets at insulators, HSE06 was 0.73 eV off on average (36% of their size), mostly too low. That missed our marks, but beat predicting no change between like cases. HSE06's isotropic hyperfine couplings were a median of 22% from 9 measured ones. That missed our marks, but beat predicting no change between like cases. No vacancy was annealed. An ionic glass can close up around an ionised one, so charge +2 may reach lower forms, which would raise its levels. In two bulk cells of amorphous IGZO, anneals gained 0.5 to 0.9 eV, though much of that may have been the glass's own ageing."], "members": [{"member": "0%: a vacancy of O, 2.2 Å into the amorphous SiO₂ from interface 1, the upper (001) face of Si under SiO₂ (at O220, which was bonded to two Si), from the valence edge of Si", "note": "In HSE06 these two charges are never the lowest together. A cell of twice the area moves HSE06's energy of charge +2 by -0.17 eV and +1 by +0.17 eV, so the values aren't converged to better than that. In a cell of twice the area, charge +2 relaxed to other bonds, which is part of its change there.", "HSE06": -0.96, "HISS": -0.87, "TASK": -0.74, "r²SCAN": -1.1}, {"member": "48%: a vacancy of O, 2.2 Å into the amorphous SiO₂ from interface 1, the upper (001) face of Si under SiO₂ (at O220, which was bonded to two Si), from the valence edge of Si", "note": "A cell of twice the area moves HSE06's energy of charge +2 by -0.19 eV and +1 by +0.20 eV, so the values aren't converged to better than that. In a cell of twice the area, charge +2 relaxed to other bonds, which is part of its change there.", "HSE06": -0.87, "HISS": -0.79, "TASK": -0.49, "r²SCAN": -1.05}, {"member": "100%: a vacancy of O, 2.2 Å into the amorphous SiO₂ from interface 1, the upper (001) face of Si under SiO₂ (at O220, which was bonded to two Si), from the valence edge of Si", "note": "In HSE06 these two charges are never the lowest together. A cell of twice the area moves HSE06's energy of charge +2 by -0.17 eV and +1 by +0.16 eV, so the values aren't converged to better than that. In a cell of twice the area, charge +2 relaxed to other bonds, which is part of its change there.", "HSE06": -0.96, "HISS": -0.89, "TASK": -0.68, "r²SCAN": -1.12}], "agreement": {"margin": 0.05, "HISS against HSE06": {"on_each_member's_sign": {"agree": 3, "disagree": 0}, "on_each_pair's_order": {"agree": 2, "disagree": 0, "too_close_to_tell": 1}, "mean_difference": 0.08, "mean_absolute_difference_as_percent_of_the_mean_size": 8.6, "mean_absolute_difference_in_changes_between_members_as_percent_of_their_mean_size": 22.2}, "TASK against HSE06": {"on_each_member's_sign": {"agree": 3, "disagree": 0}, "on_each_pair's_order": {"agree": 2, "disagree": 0, "too_close_to_tell": 1}, "mean_difference": 0.293, "mean_absolute_difference_as_percent_of_the_mean_size": 31.5, "mean_absolute_difference_in_changes_between_members_as_percent_of_their_mean_size": 177.8}, "r²SCAN against HSE06": {"on_each_member's_sign": {"agree": 3, "disagree": 0}, "on_each_pair's_order": {"agree": 1, "disagree": 0, "too_close_to_tell": 2}, "mean_difference": -0.16, "mean_absolute_difference_as_percent_of_the_mean_size": 17.2, "mean_absolute_difference_in_changes_between_members_as_percent_of_their_mean_size": 44.4}}}, {"quantity": "the formation energy of charge +2, in eV, with atoms exchanged with their elements and the Fermi level at the valence edge that each member names", "methods_and_checks": ["Plane-wave PAW DFT, with waves that fade out about a cutoff of 510 eV and end at 561, the one k-point (¼, ¼, ¼) and 0.01 eV of Gaussian smearing. The meta-GGA r²SCAN and the screened hybrid HSE06 each relaxed all the atoms, at a fixed lattice. Each cell is a periodic stack of 200 to 350 atoms or so, and a charge's images are corrected for in a model of layered dielectrics. Each charge has the lowest form that a search found near that site with the charge kept at the defect. Where a level lies outside the stack's gap, one of its charges is only metastable, and may lie several eV over a form that gives its carrier to the bands. A layer's band edges are calculated apart, in the same functional on a k-mesh, and lined up by the potential at its inner atoms. They are the bulk material's, and lack a thin layer's confinement, though a monolayer's are those of the lone sheet. A crystal's have r²SCAN's shift from spin–orbit coupling, which nothing else has, and a glass's lie in the tails of its bands. Against 10 measured levels of dangling bonds at Si and SiC under SiO₂, HSE06 was 0.58 eV off on average (28% of the gap). That failed our check, as it did no better between like cases than predicting no change. On Si its +1/0 levels were on average 0.31 eV too low (28%), and its 0/−1 levels 0.13 eV too high (12%). On SiC those of a C adatom over a second-layer C, which may not be the measured centre, were 2.01 eV too high (62%). Against 46 measured levels of main-group defects in bulk crystals, placed in the middle of such stacks' channels, HSE06 gave a value for 43, and was 0.13 eV off on average (7% of the gap). That missed our marks, but beat predicting no change between like cases. Against 24 measured levels of transition metals placed likewise, HSE06 was 0.18 eV off on average (13% of the gap). That passed our check. Against 9 measured levels in insulators, which are less surely assigned, HSE06 gave a value for 7, and was 0.54 eV off on average (8% of the insulator's calculated gap), mostly too low. That missed our marks, but beat predicting no change between like cases. Against 36 measured valence offsets at insulators, HSE06 was 0.73 eV off on average (36% of their size), mostly too low. That missed our marks, but beat predicting no change between like cases. HSE06's isotropic hyperfine couplings were a median of 22% from 9 measured ones. That missed our marks, but beat predicting no change between like cases. No vacancy was annealed. An ionic glass can close up around an ionised one, so charge +2 may reach lower forms, which would raise its levels. In two bulk cells of amorphous IGZO, anneals gained 0.5 to 0.9 eV, though much of that may have been the glass's own ageing."], "members": [{"member": "0%: a vacancy of O, 2.2 Å into the amorphous SiO₂ from interface 1, the upper (001) face of Si under SiO₂ (at O220, which was bonded to two Si), from the valence edge of Si", "note": "A cell of twice the area moves HSE06's energy of charge +2 by -0.17 eV and +1 by +0.17 eV, so the values aren't converged to better than that. In a cell of twice the area, charge +2 relaxed to other bonds, which is part of its change there.", "HSE06": 7.3, "HISS": 7.46, "r²SCAN": 7.91}, {"member": "48%: a vacancy of O, 2.2 Å into the amorphous SiO₂ from interface 1, the upper (001) face of Si under SiO₂ (at O220, which was bonded to two Si), from the valence edge of Si", "note": "A cell of twice the area moves HSE06's energy of charge +2 by -0.19 eV and +1 by +0.20 eV, so the values aren't converged to better than that. In a cell of twice the area, charge +2 relaxed to other bonds, which is part of its change there.", "HSE06": 7.29, "HISS": 7.44, "r²SCAN": 7.91}, {"member": "100%: a vacancy of O, 2.2 Å into the amorphous SiO₂ from interface 1, the upper (001) face of Si under SiO₂ (at O220, which was bonded to two Si), from the valence edge of Si", "note": "A cell of twice the area moves HSE06's energy of charge +2 by -0.17 eV and +1 by +0.16 eV, so the values aren't converged to better than that. In a cell of twice the area, charge +2 relaxed to other bonds, which is part of its change there.", "HSE06": 7.25, "HISS": 7.42, "r²SCAN": 7.86}], "agreement": {"margin": 0.05, "all methods": {"on_each_member's_sign": {"agree": 3, "disagree": 0}, "on_each_pair's_order": {"agree": 0, "disagree": 0, "too_close_to_tell": 3}}, "HISS against HSE06": {"on_each_member's_sign": {"agree": 3, "disagree": 0}, "on_each_pair's_order": {"agree": 0, "disagree": 0, "too_close_to_tell": 3}, "mean_difference": 0.16, "mean_absolute_difference_as_percent_of_the_mean_size": 2.2, "mean_absolute_difference_in_changes_between_members_as_percent_of_their_mean_size": null}, "r²SCAN against HSE06": {"on_each_member's_sign": {"agree": 3, "disagree": 0}, "on_each_pair's_order": {"agree": 0, "disagree": 0, "too_close_to_tell": 3}, "mean_difference": 0.613, "mean_absolute_difference_as_percent_of_the_mean_size": 8.4, "mean_absolute_difference_in_changes_between_members_as_percent_of_their_mean_size": null}}}, {"quantity": "the formation energy of charge +1, in eV, with atoms exchanged with their elements and the Fermi level at the valence edge that each member names", "methods_and_checks": ["Plane-wave PAW DFT, with waves that fade out about a cutoff of 510 eV and end at 561, the one k-point (¼, ¼, ¼) and 0.01 eV of Gaussian smearing. The meta-GGA r²SCAN and the screened hybrid HSE06 each relaxed all the atoms, at a fixed lattice. Each cell is a periodic stack of 200 to 350 atoms or so, and a charge's images are corrected for in a model of layered dielectrics. Each charge has the lowest form that a search found near that site with the charge kept at the defect. Where a level lies outside the stack's gap, one of its charges is only metastable, and may lie several eV over a form that gives its carrier to the bands. A layer's band edges are calculated apart, in the same functional on a k-mesh, and lined up by the potential at its inner atoms. They are the bulk material's, and lack a thin layer's confinement, though a monolayer's are those of the lone sheet. A crystal's have r²SCAN's shift from spin–orbit coupling, which nothing else has, and a glass's lie in the tails of its bands. Against 10 measured levels of dangling bonds at Si and SiC under SiO₂, HSE06 was 0.58 eV off on average (28% of the gap). That failed our check, as it did no better between like cases than predicting no change. On Si its +1/0 levels were on average 0.31 eV too low (28%), and its 0/−1 levels 0.13 eV too high (12%). On SiC those of a C adatom over a second-layer C, which may not be the measured centre, were 2.01 eV too high (62%). Against 46 measured levels of main-group defects in bulk crystals, placed in the middle of such stacks' channels, HSE06 gave a value for 43, and was 0.13 eV off on average (7% of the gap). That missed our marks, but beat predicting no change between like cases. Against 24 measured levels of transition metals placed likewise, HSE06 was 0.18 eV off on average (13% of the gap). That passed our check. Against 9 measured levels in insulators, which are less surely assigned, HSE06 gave a value for 7, and was 0.54 eV off on average (8% of the insulator's calculated gap), mostly too low. That missed our marks, but beat predicting no change between like cases. Against 36 measured valence offsets at insulators, HSE06 was 0.73 eV off on average (36% of their size), mostly too low. That missed our marks, but beat predicting no change between like cases. HSE06's isotropic hyperfine couplings were a median of 22% from 9 measured ones. That missed our marks, but beat predicting no change between like cases. No vacancy was annealed. An ionic glass can close up around an ionised one, so charge +2 may reach lower forms, which would raise its levels. In two bulk cells of amorphous IGZO, anneals gained 0.5 to 0.9 eV, though much of that may have been the glass's own ageing."], "members": [{"member": "0%: a vacancy of O, 2.2 Å into the amorphous SiO₂ from interface 1, the upper (001) face of Si under SiO₂ (at O220, which was bonded to two Si), from the valence edge of Si", "note": "A cell of twice the area moves HSE06's energy of charge +2 by -0.17 eV and +1 by +0.17 eV, so the values aren't converged to better than that. In a cell of twice the area, charge +2 relaxed to other bonds, which is part of its change there.", "HSE06": 6.42, "HISS": 6.77, "r²SCAN": 6.7}, {"member": "48%: a vacancy of O, 2.2 Å into the amorphous SiO₂ from interface 1, the upper (001) face of Si under SiO₂ (at O220, which was bonded to two Si), from the valence edge of Si", "note": "A cell of twice the area moves HSE06's energy of charge +2 by -0.19 eV and +1 by +0.20 eV, so the values aren't converged to better than that. In a cell of twice the area, charge +2 relaxed to other bonds, which is part of its change there.", "HSE06": 6.33, "HISS": 6.69, "r²SCAN": 6.65}, {"member": "100%: a vacancy of O, 2.2 Å into the amorphous SiO₂ from interface 1, the upper (001) face of Si under SiO₂ (at O220, which was bonded to two Si), from the valence edge of Si", "note": "A cell of twice the area moves HSE06's energy of charge +2 by -0.17 eV and +1 by +0.16 eV, so the values aren't converged to better than that. In a cell of twice the area, charge +2 relaxed to other bonds, which is part of its change there.", "HSE06": 6.42, "HISS": 6.8, "r²SCAN": 6.73}], "agreement": {"margin": 0.05, "all methods": {"on_each_member's_sign": {"agree": 3, "disagree": 0}, "on_each_pair's_order": {"agree": 1, "disagree": 0, "too_close_to_tell": 2}}, "HISS against HSE06": {"on_each_member's_sign": {"agree": 3, "disagree": 0}, "on_each_pair's_order": {"agree": 2, "disagree": 0, "too_close_to_tell": 1}, "mean_difference": 0.363, "mean_absolute_difference_as_percent_of_the_mean_size": 5.7, "mean_absolute_difference_in_changes_between_members_as_percent_of_their_mean_size": 33.3}, "r²SCAN against HSE06": {"on_each_member's_sign": {"agree": 3, "disagree": 0}, "on_each_pair's_order": {"agree": 1, "disagree": 0, "too_close_to_tell": 2}, "mean_difference": 0.303, "mean_absolute_difference_as_percent_of_the_mean_size": 4.7, "mean_absolute_difference_in_changes_between_members_as_percent_of_their_mean_size": 44.4}}}, {"quantity": "the formation energy of charge 0, in eV, with atoms exchanged with their elements", "methods_and_checks": ["Plane-wave PAW DFT, with waves that fade out about a cutoff of 510 eV and end at 561, the one k-point (¼, ¼, ¼) and 0.01 eV of Gaussian smearing. The meta-GGA r²SCAN and the screened hybrid HSE06 each relaxed all the atoms, at a fixed lattice. Each cell is a periodic stack of 200 to 350 atoms or so, and a charge's images are corrected for in a model of layered dielectrics. Each charge has the lowest form that a search found near that site with the charge kept at the defect. Where a level lies outside the stack's gap, one of its charges is only metastable, and may lie several eV over a form that gives its carrier to the bands. A layer's band edges are calculated apart, in the same functional on a k-mesh, and lined up by the potential at its inner atoms. They are the bulk material's, and lack a thin layer's confinement, though a monolayer's are those of the lone sheet. A crystal's have r²SCAN's shift from spin–orbit coupling, which nothing else has, and a glass's lie in the tails of its bands. Against 10 measured levels of dangling bonds at Si and SiC under SiO₂, HSE06 was 0.58 eV off on average (28% of the gap). That failed our check, as it did no better between like cases than predicting no change. On Si its +1/0 levels were on average 0.31 eV too low (28%), and its 0/−1 levels 0.13 eV too high (12%). On SiC those of a C adatom over a second-layer C, which may not be the measured centre, were 2.01 eV too high (62%). Against 46 measured levels of main-group defects in bulk crystals, placed in the middle of such stacks' channels, HSE06 gave a value for 43, and was 0.13 eV off on average (7% of the gap). That missed our marks, but beat predicting no change between like cases. Against 24 measured levels of transition metals placed likewise, HSE06 was 0.18 eV off on average (13% of the gap). That passed our check. Against 9 measured levels in insulators, which are less surely assigned, HSE06 gave a value for 7, and was 0.54 eV off on average (8% of the insulator's calculated gap), mostly too low. That missed our marks, but beat predicting no change between like cases. Against 36 measured valence offsets at insulators, HSE06 was 0.73 eV off on average (36% of their size), mostly too low. That missed our marks, but beat predicting no change between like cases. HSE06's isotropic hyperfine couplings were a median of 22% from 9 measured ones. That missed our marks, but beat predicting no change between like cases. No vacancy was annealed. An ionic glass can close up around an ionised one, so charge +2 may reach lower forms, which would raise its levels. In two bulk cells of amorphous IGZO, anneals gained 0.5 to 0.9 eV, though much of that may have been the glass's own ageing."], "members": [{"member": "0%: a vacancy of O, 2.2 Å into the amorphous SiO₂ from interface 1, the upper (001) face of Si under SiO₂ (at O220, which was bonded to two Si), from the valence edge of Si", "note": "A cell of twice the area moves HSE06's energy of charge +2 by -0.17 eV and +1 by +0.17 eV, so the values aren't converged to better than that. In a cell of twice the area, charge +2 relaxed to other bonds, which is part of its change there.", "HSE06": 5.46, "HISS": 5.9, "r²SCAN": 5.61}, {"member": "48%: a vacancy of O, 2.2 Å into the amorphous SiO₂ from interface 1, the upper (001) face of Si under SiO₂ (at O220, which was bonded to two Si), from the valence edge of Si", "note": "A cell of twice the area moves HSE06's energy of charge +2 by -0.19 eV and +1 by +0.20 eV, so the values aren't converged to better than that. In a cell of twice the area, charge +2 relaxed to other bonds, which is part of its change there.", "HSE06": 5.46, "HISS": 5.9, "r²SCAN": 5.61}, {"member": "100%: a vacancy of O, 2.2 Å into the amorphous SiO₂ from interface 1, the upper (001) face of Si under SiO₂ (at O220, which was bonded to two Si), from the valence edge of Si", "note": "A cell of twice the area moves HSE06's energy of charge +2 by -0.17 eV and +1 by +0.16 eV, so the values aren't converged to better than that. In a cell of twice the area, charge +2 relaxed to other bonds, which is part of its change there.", "HSE06": 5.47, "HISS": 5.91, "r²SCAN": 5.61}], "agreement": {"margin": 0.05, "all methods": {"on_each_member's_sign": {"agree": 3, "disagree": 0}, "on_each_pair's_order": {"agree": 0, "disagree": 0, "too_close_to_tell": 3}}, "HISS against HSE06": {"on_each_member's_sign": {"agree": 3, "disagree": 0}, "on_each_pair's_order": {"agree": 0, "disagree": 0, "too_close_to_tell": 3}, "mean_difference": 0.44, "mean_absolute_difference_as_percent_of_the_mean_size": 8.1, "mean_absolute_difference_in_changes_between_members_as_percent_of_their_mean_size": null}, "r²SCAN against HSE06": {"on_each_member's_sign": {"agree": 3, "disagree": 0}, "on_each_pair's_order": {"agree": 0, "disagree": 0, "too_close_to_tell": 3}, "mean_difference": 0.147, "mean_absolute_difference_as_percent_of_the_mean_size": 2.7, "mean_absolute_difference_in_changes_between_members_as_percent_of_their_mean_size": null}}}]}